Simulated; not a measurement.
{"formula": "SrAg2SnSe2S2", "space_group": "C2", "property": "surface energy and band edges", "of": {"face": "(1 0 -1)", "termination": "SeS, with Ag at 1.31 Å beneath it as cut"}, "method": {"name": "r²SCAN+rVV10 on a slab, with HSE06 for the band edges that are marked so", "program": "dft", "known_error": "In our tests on ten faces, ionisation energies were on average 0.4 eV off in HSE06 and 0.8 in r²SCAN, and up to 1.1 and 1.7 too low (MgO), and seven faces' affinities 0.3 and 0.4 eV off on average, and up to 0.9 and 1.2; the surface energy is untested."}, "notes": ["The cut breaks 3.6 Ag–S (2.71 Å), 3.6 Ag–Se (2.91 Å), 3.6 Sr–S (3.34 Å) and 3.6 Sr–Se (3.31 Å) bonds per nm², for the two new faces together.", "The slab is bare and stoichiometric. A learned potential (PET-OMat) chose its cut and starting positions, from which r²SCAN+rVV10 relaxed it, with its middle held. A reconstruction may have been missed.", "The values leave out spin–orbit coupling.", "The remaining notes are on the crystal's structure and ground state.", "r²SCAN+rVV10 puts Cu's and Ag's filled d levels too high, so such a compound's gap is typically 0.6 to 1.1 eV too narrow, and can close."], "values": {"surface_energy_J_per_m2": 0.37, "ionisation_energy_eV": 4.92, "electron_affinity_eV": 4.59, "ionisation_energy_hse06_eV": 5.24, "electron_affinity_hse06_eV": 4.41, "gap_at_face_eV": 0.33, "tensile_surface_stress_averaged_over_directions_N_per_m": 1.0, "outer_atoms_move_out_from_slab_middle_A": {"S": 0.03, "Se": 0.1}}, "structure": {"cell": {"a": 10.641, "b": 7.027, "c": 7.218, "beta": 132.26}, "sites": [["Ag", "4c", 0.1878, 0, 0.6705], ["Sr", "2a", 0, -0.0101, 0], ["Sn", "2b", 0, 0.5036, 0.5], ["Se", "4c", 0.1782, 0.2902, 0.8809], ["S", "4c", 0.1791, 0.6978, 0.485]], "relaxed_in": "r²SCAN+rVV10", "starting_structure": "a calculated one from the Open Quantum Materials Database", "slab": {"atoms": 40, "thickness_A": 18.0, "surface_cell": {"a": 7.03, "b": 7.88, "gamma": 90.0}}}, "ground_state": {"method": "r²SCAN+rVV10", "program": "dft", "energy_above_hull_meV_per_atom": 25, "magnetic_order": "none"}, "run_times": {"this_property": ["The learned potential PET-OMat, first guess at the structure, which DFT may not use (8 atoms): 10 s on 4 vCPUs (AMD EPYC).", "The learned potential PET-OMat, screening and relaxations of candidate slabs, 3 runs (at most 128 atoms): from 93 s (1 face) to 3.2 min (12 faces) on 16 vCPUs (Intel Xeon), summing to 6.7 min.", "r²SCAN+rVV10 relaxation in a fixed cell, 6 runs (12 k-points, cell with vacuum): from 20 s (24 atoms, 7 steps) to 5.8 min (64 atoms, 7 steps) on 16 vCPUs, summing to 18 min.", "r²SCAN+rVV10 single point, 11 runs: from 22 s (16 atoms, 84 k-points) to 2.3 min (64 atoms, 12 k-points, cell with vacuum) on 16 vCPUs (Intel Xeon), summing to 10 min.", "r²SCAN+rVV10 single point (8 atoms, 160 k-points): 41 s on 4 vCPUs (Intel Xeon).", "r²SCAN+rVV10 single point with band energies, 3 runs (cell with vacuum): from 80 s (40 atoms, 16 k-points, bands at 16 k-points) to 3.8 min (64 atoms, 12 k-points, bands at 14 k-points) on 16 vCPUs (Intel Xeon), summing to 7.9 min.", "r²SCAN+rVV10 single point with band energies (8 atoms, 100 k-points, bands at 1 k-point): 21 s on 4 vCPUs (Intel Xeon).", "HSE06 single point with band energies (8 atoms, 100 k-points, bands at 2 k-points): 40 s on 16 vCPUs (AMD EPYC).", "HSE06 single point (8 atoms, 100 k-points): 67 s on 16 vCPUs (AMD EPYC).", "HSE06 single point, 3 runs (cell with vacuum): from 1.9 min (24 atoms, 9 k-points) to 11 min (48 atoms, 6 k-points) on 16 vCPUs (Intel Xeon), summing to 20 min.", "Together these used 17 vCPU-hours.", "These runs were for 3 cuts of its faces together."]}}